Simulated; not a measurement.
{"formula": "Ti8FeZn3", "space_group": "P4/mmm", "property": "Bader charges", "method": {"name": "r²SCAN, with Bader's analysis of an all-electron density by linearised augmented plane waves (LAPW), on the structure that was relaxed by PAW", "program": "The DFT code, after a first analysis in the DFT code", "known_error": "LAPW is used since a first analysis by PAW showed a very flat density between the atoms. There a small change of the density can create, remove or multiply the electrons outside the atoms, and the DFT code warns that even a small error or strain can change an atom's charge by over 1 e. We give no figure for LAPW's own error, and these values are for one functional, one volume and one k-mesh, and for its default basis. A larger basis can still change or remove a faint maximum."}, "notes": ["Sites are numbered by element in the order of the structure's list, and are given only where an element's atoms differ by 0.05 e or more.", "A Bader charge is not an oxidation state: in a salt it's usually smaller, and in an alloy it also counts how the atoms share the space.", "Our own script averages the atoms' charges, and gives any maximum of the density on a bond between two like atoms of a non-metal or metalloid to those atoms.", "Electrons between the atoms, as in an electride, count as an atom's unless the density has a maximum there.", "The remaining notes are on the crystal's structure and ground state.", "r²SCAN puts the magnetic metals Cr, Fe and Co too low in energy beside many of their compounds, so one that has been made can seem unstable, most of all where that element is among its competing phases."], "structure": {"cell": {"a": 2.984, "c": 20.972}, "sites": [["Ti", "2g", 0, 0, 0.1585], ["Ti", "2g", 0, 0, 0.3272], ["Ti", "2h", 0.5, 0.5, 0.0696], ["Ti", "2h", 0.5, 0.5, 0.4161], ["Fe", "1a", 0, 0, 0], ["Zn", "1b", 0, 0, 0.5], ["Zn", "2h", 0.5, 0.5, 0.2428]], "relaxed_in": "r²SCAN", "starting_structure": "a guess, made by putting other elements into another crystal's structure, and relaxing or resizing it with learned potentials"}, "values": {"mean_charges_e": {"Ti": 0.69, "Fe": -1.54, "Zn": -1.11}, "charges_of_unlike_sites_e": {"Ti1": 0.4, "Ti2": 0.72, "Ti3": 0.91, "Ti4": 0.74}, "mean_basin_volumes_Å3": {"Ti": 13.4, "Fe": 17.9, "Zn": 19.4}, "electrons_outside_the_atoms_per_formula_unit": 0.67}, "ground_state": {"method": "r²SCAN", "program": "dft", "energy_above_hull_meV_per_atom": 11, "magnetic_order": "none"}, "notes_on_the_results": {"notes": ["The density has maxima away from the nuclei, whose 0.67 electrons per formula unit belong to no atom.", "Those maxima are faint: on the way to a nearby nucleus the density falls by at most 0.55%. The charges of a formula unit's atoms add up to the electrons outside the atoms, and so depend on them too.", "Without the faint maxima, the charge of one of Ti's sites would be about 0.17 e lower, by a rough estimate that shares each maximum equally among its nearest atoms.", "No other run in this record confirms LAPW's figures."]}, "run_times": {"this_property": ["r²SCAN single point with Bader charges (12 atoms, 576 k-points): 71 s on 4 vCPUs (AMD EPYC).", "r²SCAN all-electron LAPW single point with Bader charges (12 atoms, 576 k-points): 10 min on 4 vCPUs (Intel Xeon).", "Together these used 45 vCPU-minutes."]}}